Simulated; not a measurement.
{"property": "how strain changes a hop's barrier", "host": "zinc-blende InP", "formula": "InP", "defect": "Hf on a site of In paired with a vacancy of In", "symbol": "Hf_In–v_In", "method": "Plane-wave PAW DFT, in a supercell of 256 sites with one k-point away from Γ, Gaussian smearing of 0.01 eV and no symmetry, at 0 K and without vibrations, dispersion or spin–orbit coupling. The starts are the lowest form and the highest saddle of the lowest path for long-range travel that a search with elastic bands had found in r²SCAN, without strain and with an older build. That path keeps the vacancy within 5.8 Å of the guest. r²SCAN relaxed the atoms to 0.005 eV/Å without strain, and to 0.01 at each strain of the series. The saddle, to twice those forces, came from a minimum-mode search that tested its curvature and order once but not its ends, and was mostly followed by relaxations across that mode and our own Newton steps along it. HSE06 and PBEsol each moved the atoms again, without strain. Each method has its own lattice and elastic constants, and its cutoff's middle is 450 eV in r²SCAN, 390 eV in HSE06 and 390 eV in PBEsol. Each relaxed cell was searched for lower electronic states. A strained one starts from the unstrained structure and magnetic order, so another form may come lower under strain. Dipoles come from the stress less the perfect supercell's, averaged over the defect's own symmetry. Charged formation energies have Kumagai and Oba's correction, with r²SCAN's static permittivity and its slope in the strain. Their dipoles take the band edge's own slope, in place of the program's estimated offset. A barrier is a plain difference of energies.", "known_error": "This kind missed its check against measurements. The main methods missed five measured migration volumes, all small, by 93% of their mean size on average. Only one was in a host with a gap, germanium, where r²SCAN has the right sign but over twice the size. No saddle's anisotropy was checked. A migration volume can depend on the supercell's size, mostly in oxides and Ge. In r²SCAN a larger supercell changed 13 of 77 migration volumes by over 10% and 0.5 Å³, with a median of 19% among those. Ten of them were among the 32 in oxides, and two among the five in Ge.", "definitions": "Strain and stress are positive in tension. The conventional cell's a lies along x and its b in the plane of x and y, and tensors are listed as xx, yy, zz, yz, xz and xy. The elastic dipole is minus the formation energy's slope in the strain, with the atoms' chemical potentials fixed. The relaxation volume is that energy's slope in the pressure, where 1 Å³ is 6.24 meV/GPa. It's the crystal's change of volume at a fixed number of sites. An atom's listed neighbours are only its nearest, and may leave out bonds that are over about a tenth longer. So these volumes and the series leave out the new site that a vacancy's atom may take elsewhere, which its formation volume and enthalpy would include. A charged defect's values depend on where its electrons go, and have the Fermi level tied to the valence band's top unless they name the conduction band. Where a strain splits either edge, dipoles and slopes take its mean. The barrier is the saddle's energy over the lowest form's, which needn't lie beside it, and leaves out the defect's formation. The migration dipole is the saddle's less the mean over the lowest form's orientations, and a positive migration volume means that pressure raises the barrier. Under biaxial strain the crystal is a film on the named plane with a free face, and under uniaxial stress a bar along the named direction with free sides, both by linear elasticity. Slopes are for the printed orientation under each equivalent plane or direction. The series takes at each sign the one that lowers the energy most, as if the defect could turn, and does so for the form and the saddle separately, so it gives the easiest copy of this hop, which needn't be enough for long-range travel. The barrier's slopes hold only while a strain splits the lowest form's orientations by less than kT.", "notes": ["This charge needn't be the stable one at a given Fermi level."], "host_crystal": {"space_group": "F-43m", "a_b_c_Å": {"r²SCAN": [5.907, 5.907, 5.907], "HSE06": [5.902, 5.902, 5.902], "PBEsol": [5.878, 5.878, 5.878]}, "volume_per_atom_Å3": {"r²SCAN": 25.76, "HSE06": 25.7, "PBEsol": 25.39}, "bulk_modulus_GPa": {"r²SCAN": 68, "HSE06": 69, "PBEsol": 67}, "elastic_constants_in_r²SCAN_GPa": {"C11": 98, "C12": 53, "C44": 46}, "band_gap_eV": {"r²SCAN": 1.03, "HSE06": 1.36, "PBEsol": 0.57}, "gap_under_pressure_meV_per_GPa": {"r²SCAN": 85.5, "HSE06": 88.5, "PBEsol": 80.2}}, "lowest_form": {"charge": -2, "net_spin_μB": 0, "structure_in_r²SCAN": {"point_group_within_0.04_Å": "m", "in_words": "One Hf has 4 P at 2.43 to 2.55 Å, and lies on a site of In, which in the perfect crystal has 4 neighbours at a mean 2.56 Å. A site of In, which in the perfect crystal has 4 neighbours at a mean 2.56 Å, is empty, with 3 P at 2.24 Å and 1 P at 2.55 Å from its middle. The host's other largest moves are P by 0.32 Å, P by 0.32 Å and P by 0.31 Å.", "nearest_atoms_Å": ["Hf -1.47 -1.47 0.00", "P 2.76 2.76 -1.29", "P 0.17 2.77 1.29", "P 2.77 0.17 1.29", "P -0.05 -0.05 -1.38", "P -2.92 0.00 1.46", "P 0.00 -2.92 1.46", "P -2.94 -2.94 -1.46"]}, "Bader_charges_and_volumes_in_r²SCAN": "Hf +1.90 e and 16.8 Å³; the perfect host's In +0.98 e and 21.6 Å³; the perfect host's P -0.98 e and 30.0 Å³", "elastic_dipole_eV": {"r²SCAN": [-8.1, -8.1, -8.3, 0.2, 0.2, -0.4], "HSE06": [-7.5, -7.5, -7.8, 0.3, 0.3, -0.4], "PBEsol": [-10.8, -10.8, -11.0, 0.5, 0.5, -0.2]}, "relaxation_volume_Å3": {"r²SCAN": -19.2, "HSE06": -17.6, "PBEsol": -26.1}, "relaxation_volume_with_the_Fermi_level_at_the_conduction_band_Å3": {"r²SCAN": -46.5, "HSE06": -45.9, "PBEsol": -51.8}}, "saddle": {"charge": -2, "net_spin_μB": 0, "structure_in_r²SCAN": {"point_group_within_0.04_Å": "1", "in_words": "One Hf has 4 P at 2.45 to 2.55 Å and 1 In at 3.36 Å, and lies on a site of In, which in the perfect crystal has 4 neighbours at a mean 2.56 Å. One In lies between the sites, with 1 P at 2.43 Å, 2 P at 2.65 to 2.79 Å and 1 Hf at 3.36 Å. A site of In, which in the perfect crystal has 4 neighbours at a mean 2.56 Å, is empty, with 2 P at 2.22 to 2.35 Å, 1 P at 2.56 Å and 1 P at 3.33 Å from its middle. A site of In, which in the perfect crystal has 4 neighbours at a mean 2.56 Å, is empty, with 2 P at 2.27 to 2.31 Å and 2 P at 2.57 to 2.62 Å from its middle. The host's other largest moves are P by 0.78 Å, P by 0.34 Å and In by 0.30 Å.", "nearest_atoms_Å": ["In 0.34 0.17 0.66", "Hf -2.17 -1.03 -1.24", "P 2.22 3.18 -2.45", "P 2.19 -2.36 3.10", "P 2.76 -0.07 0.77", "P -0.48 3.11 0.27", "P -0.60 0.34 -2.53", "P -0.66 -2.39 0.16", "P -3.57 -2.54 -2.70", "P -3.51 0.48 0.32", "P -0.63 0.52 3.10", "In -2.17 2.15 1.89"]}, "Bader_charges_and_volumes_in_r²SCAN": "Hf +1.86 e and 16.4 Å³; In +0.95 e and 21.9 Å³", "elastic_dipole_eV": {"r²SCAN": [-4.1, -9.9, -8.6, 1.8, -0.5, -0.8], "HSE06": [-3.6, -9.9, -8.4, 1.9, -0.4, -0.7], "PBEsol": [-6.7, -11.3, -10.5, 1.9, -0.5, -0.7]}, "relaxation_volume_Å3": {"r²SCAN": -17.6, "HSE06": -16.9, "PBEsol": -22.8}, "relaxation_volume_with_the_Fermi_level_at_the_conduction_band_Å3": {"r²SCAN": -45.0, "HSE06": -45.2, "PBEsol": -48.5}}, "hop": {"largest_moves_between_its_ends": "In by (0.0, 2.8, -2.8) Å", "barrier_eV": {"r²SCAN": 1.6, "HSE06": 1.65, "PBEsol": 1.43}, "migration_dipole_eV": {"r²SCAN": [4.1, -1.7, -0.4, 1.8, -0.5, -0.8], "HSE06": [4.0, -2.3, -0.8, 1.9, -0.4, -0.7], "PBEsol": [4.2, -0.4, 0.3, 1.9, -0.5, -0.7]}, "migration_volume_Å3": {"r²SCAN": 1.5, "HSE06": 0.7, "PBEsol": 3.3}, "slopes_of_the_barrier": {"meV_per_%_of_biaxial_strain": {"(0 0 1)": {"r²SCAN": -29, "HSE06": -26, "PBEsol": -34}, "(0 1 0)": {"r²SCAN": -55, "HSE06": -56, "PBEsol": -50}, "(1 0 0)": {"r²SCAN": 66, "HSE06": 73, "PBEsol": 47}}, "meV_per_%_of_strain_under_uniaxial_stress": {"[1 1 0]": {"r²SCAN": -6, "HSE06": -6, "PBEsol": -10}, "[1 -1 0], [1 0 1]": {"r²SCAN": -22, "HSE06": -22, "PBEsol": -21}, "[1 0 -1]": {"r²SCAN": -32, "HSE06": -32, "PBEsol": -29}, "[0 1 1]": {"r²SCAN": 14, "HSE06": 17, "PBEsol": 4}, "[0 1 -1]": {"r²SCAN": 51, "HSE06": 56, "PBEsol": 42}}}, "classical_rates_with_an_assumed_prefactor_of_1e13_per_s": {"at_400_°C": {"log10_of_hops_per_s": {"r²SCAN": 1.0, "HSE06": 0.6, "PBEsol": 2.3}, "factor_at_1_GPa_of_pressure": {"r²SCAN": 0.85, "HSE06": 0.93, "PBEsol": 0.7}, "range_of_the_methods_in_decades": 1.6}}}, "agreement_of_the_methods": "Each of the defect's volumes and slopes has 3 methods. Of the 13 that aren't close to zero, they agree on every sign, and their range is a median 24% of the largest size.", "series_in_r²SCAN": {"hydrostatic_pressure": {"volume_change_%": [-1.5, 0.0, 1.5], "pressure_GPa": [1.06, 0.0, -0.99], "lowest_form": {"mean_distance_from_Hf_to_its_4_nearest_P_Å": [2.505, 2.512, 2.52], "mean_distance_from_an_empty_site_of_In_to_its_neighbours_Å": [2.267, 2.318, 2.37]}, "saddle": {"mean_distance_from_Hf_to_its_4_nearest_P_Å": [2.494, 2.5, 2.507], "mean_distance_from_an_empty_site_of_In_to_its_neighbours_less_any_that_has_left_its_site_Å": [2.5, 2.528, 2.557]}, "barrier_eV": [1.613, 1.603, 1.594]}, "biaxial_strain_on_(0 0 1)_unless_another_is_named": {"strain_%": [-2.0, -1.0, 0.0, 1.0, 2.0], "stress_GPa": [-1.98, -0.96, 0.0, 0.9, 1.75], "volume_change_per_unit_strain": 0.91, "lowest_form": {"plane": ["(0 1 0)", "(0 1 0)", null, "(0 0 1)", "(0 0 1)"], "mean_distance_from_Hf_to_its_4_nearest_P_Å": [2.502, 2.507, 2.512, 2.516, 2.519], "mean_distance_from_an_empty_site_of_In_to_its_neighbours_Å": [2.259, 2.287, 2.318, 2.351, 2.387]}, "saddle": {"plane": ["(1 0 0)", "(1 0 0)", null, "(0 1 0)", "(0 1 0)"], "mean_distance_from_Hf_to_its_4_nearest_P_Å": [2.493, 2.496, 2.5, 2.505, 2.51], "mean_distance_from_an_empty_site_of_In_to_its_neighbours_less_any_that_has_left_its_site_Å": [2.494, 2.512, 2.528, 2.55, 2.569]}, "barrier_eV": [1.48, 1.54, 1.603, 1.539, 1.457]}, "uniaxial_stress_along_[1 1 0]_unless_another_is_named": {"strain_%": [-1.0, 0.0, 1.0], "stress_GPa": [-0.94, 0.0, 0.91], "volume_change_per_unit_strain": 0.45, "lowest_form": {"direction": ["[1 1 0]", null, "[1 -1 0]"], "mean_distance_from_Hf_to_its_4_nearest_P_Å": [2.511, 2.512, 2.514], "mean_distance_from_an_empty_site_of_In_to_its_neighbours_Å": [2.304, 2.318, 2.335]}, "saddle": {"direction": ["[0 1 -1]", null, "[1 0 -1]"], "mean_distance_from_Hf_to_its_4_nearest_P_Å": [2.5, 2.5, 2.502], "mean_distance_from_an_empty_site_of_In_to_its_neighbours_less_any_that_has_left_its_site_Å": [2.517, 2.528, 2.539]}, "barrier_eV": [1.554, 1.603, 1.573]}}, "run_times": ["r²SCAN relaxation and search for lower states of the perfect supercell, in the DFT code (256 atoms): 167 s on 32 vCPUs (AMD EPYC).", "r²SCAN relaxation and search for lower states, in the DFT code (255 atoms): 404 s on 32 vCPUs (AMD EPYC 9755).", "r²SCAN relaxations and searches for lower states under strain of the perfect supercell, in the DFT code, 8 runs (256 atoms): 262 to 556 s each on 32 vCPUs (AMD EPYC).", "r²SCAN relaxations and searches for lower states under strain, in the DFT code (255 atoms): 3,307 s on 32 vCPUs (AMD EPYC 9755).", "r²SCAN saddle search and search for lower states, in the DFT code (255 atoms): 1,403 s on 32 vCPUs (AMD EPYC 9755).", "r²SCAN saddle searches and searches for lower states under strain, in the DFT code (255 atoms): 3,978 s on 32 vCPUs (AMD EPYC 9755).", "HSE06 relaxation and search for lower states of the perfect supercell, in the DFT code (256 atoms): 72 s on one H200.", "HSE06 relaxation and search for lower states, in the DFT code (255 atoms): 83 s on one H100.", "HSE06 saddle search and search for lower states, in the DFT code (255 atoms): 95 s on one H100.", "PBEsol relaxation and search for lower states of the perfect supercell, in the DFT code (256 atoms): 129 s on 32 vCPUs (AMD EPYC).", "PBEsol relaxation and search for lower states, in the DFT code (255 atoms): 239 s on 32 vCPUs (AMD EPYC 9755).", "PBEsol saddle search and search for lower states, in the DFT code (255 atoms): 350 s on 32 vCPUs (AMD EPYC 9755)."]}